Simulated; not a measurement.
{"subject": "Segregation of Ru in place of Cu to the coincidence interface of Al-terminated θ-CuAl2(001) with N-terminated WC-type TaN(0001)", "series": ["Guests in place of Cu at the coincidence interface of Al-terminated θ-CuAl2(001) with N-terminated WC-type TaN(0001), in which the guest changes", "Ru in place of Cu at the interfaces of CuAl2 (θ phase), in which the other material or the faces that meet changes"], "method": "Plane-wave PAW r²SCAN, at a cutoff of 510 eV, with no spin–orbit coupling, zero-point energy or entropy. The periodic cell has 210 sites and one guest for every 1.08 nm² of the interface, 8.5 Å from its images. Its size is fixed, and its second interface, whose atoms are held, is 13.8 Å away across the CuAl2. The learned potential PET-MAD proposed forms at the interface from 42 starts. r²SCAN relaxed 7 of those forms, mostly the likeliest to be lowest. The perfect crystal, in a cell of 96 sites, was searched likewise. Throughout, the perfect crystal included, the guest replaces one Cu atom. It may prefer another sort of site, which isn't compared here. A guest beside a vacancy wasn't tried, and a large one may lie lower there. Nor was it tried on the sites of the TaN or inside that, where it may lie lower. Relaxations ran to 0.015 eV/Å, looser than the program's default, on 4 k-points with a Gaussian smearing of 0.25 eV. Each energy is a single point on 24 k-points, at a smearing of 0.15 eV, with a search for lower electronic states, extrapolated to no smearing. In those the program solves a few k-points and interpolates to the rest, which isn't its default, and the search's trials take a coarser mesh. The other cells' meshes are about as dense. The other methods are such single points on r²SCAN's lowest structures, scaled to their own volume of CuAl2: PBEsol (480 eV, lengths × 1.0011) and RPBE (480 eV, lengths × 1.0199). Neighbours are an element's atoms up to 1.25 times as far as its nearest. A Bader charge is left out where the program warned that the basins are ill-defined. A segregation energy is a form's energy less that of the guest's lowest form in the perfect crystal, so a negative one means that the interface binds it. Whether the guest would dissolve or precipitate isn't tested.", "known_errors": "In our tests on 6 cases at interfaces, twice the area moved the lowest segregation energy by 0.04 eV on average (8% of the mean size, and at most 0.11 eV), and the change in the work of separation by 0.07 eV on average (8% of the mean size, and at most 0.18 eV). Harder searches on other potentials found a form over 0.05 eV lower, in the bulk or at the interface, in none of 20 random cases, and on the faces in 4 of 20. None of those tests had a compound wire or SiO2. ", "lab_check": "Too few measurements could be compared to pass or fail our segregation energies at interfaces. Against the only one, a loosely measured enthalpy at Al's interface with Al₂O₃, r²SCAN bound the guest too weakly, by 57% of the measured size.", "clean_interface": {"method": "r²SCAN", "surface_cells_of_wire_and_partner": [3, 15], "angle_between_their_shortest_lattice_vectors_deg": 15.0, "wire_strain_percent": 0, "partner_principal_strains_percent": [0.1, -3.7], "wire_thickness_A": 13.8, "partner_thickness_A": 9.8, "wire_atoms_in_a_full_layer": 18, "wire_atoms_added_at_the_interface": 15, "wires_outer_layers": [{"atoms": 14, "spacing_from_the_partners_first_layer_A": 1.09}], "pairs_across_the_interface": {"Al-N": {"shortest_A": 1.87, "within_2.3_A": {"pairs_per_nm2": 38.9, "mean_A": 1.99}}, "Al-Ta": {"shortest_A": 2.94, "within_3.49_A": {"pairs_per_nm2": 38.9, "mean_A": 3.05}}, "Cu-N": {"shortest_A": 3.08}}, "work_of_separation_J_m2": 5.45, "parted_face": "The faces keep the interface's own arrangement or number of atoms, so they aren't both perfect.", "work_of_parting_one_layer_within_the_wire_J_m2": 2.54, "found_by": "learned potentials' searches over translations and the number of the wire's formula units, with the lowest forms relaxed in r²SCAN. The orientation and termination were chosen, and the interface was kept sharp.", "antisites": "The clean interface already has Cu on or near sites of the crystal's Al (2.6 to 3.2 Å from the plane) and Al on a site of the crystal's Cu (3.6 Å from the plane). Sites here are named by their atoms in the clean cell. So a guest or vacancy in such an atom's place is really on the other sublattice, and its binding includes that antisite's removal, while the other element in its place restores the crystal's order."}, "in_the_perfect_crystal": [{"form": "in place of Cu", "r²SCAN": {"site_without_the_guest": {"neighbours": "2 Cu at a mean 2.40 Å and 8 Al at a mean 2.56 Å", "Voronoi_volume_A3": 12.1}, "guest_to_neighbours_A": {"Cu": [2.49, 2.49], "Al": [2.53, 2.53, 2.54, 2.54, 2.54, 2.54, 2.54, 2.54]}, "guest_Voronoi_volume_A3": 12.1, "largest_move_of_the_host_A": 0.09, "guest_Bader_charge_e": -4.13}}], "at_the_interface": [{"form": "in place of Cu, 2.6 Å from the plane", "such_places_per_nm2": 0.93, "r²SCAN": {"site_without_the_guest": {"neighbours": "2 Cu at a mean 2.56 Å and 9 Al at a mean 2.75 Å", "Voronoi_volume_A3": 14.2}, "guest_to_neighbours_A": {"Al": [2.53, 2.56, 2.58, 2.69, 2.75, 2.78, 2.82, 2.83, 2.85, 2.95], "Cu": [2.54, 2.74]}, "guest_Voronoi_volume_A3": 14.0, "largest_move_of_the_host_A": 0.17, "segregation_energy_eV": -0.35}}, {"form": "in place of Cu, 2.5 Å from the plane", "such_places_per_nm2": 0.93, "r²SCAN": {"site_without_the_guest": {"neighbours": "7 Al at a mean 2.57 Å and 3 Cu at a mean 2.66 Å", "Voronoi_volume_A3": 13.5}, "guest_to_neighbours_A": {"Al": [2.52, 2.54, 2.57, 2.57, 2.58, 2.59, 2.59], "Cu": [2.69, 2.72, 2.8]}, "guest_Voronoi_volume_A3": 13.6, "largest_move_of_the_host_A": 0.17, "guest_Bader_charge_e": -3.41, "segregation_energy_eV": -0.18}}, {"form": "in place of Cu, 2.6 Å from the plane", "such_places_per_nm2": 0.93, "r²SCAN": {"site_without_the_guest": {"neighbours": "5 Al at a mean 2.56 Å, 4 Cu at a mean 2.56 Å and 3 N at a mean 3.68 Å", "Voronoi_volume_A3": 13.7}, "guest_to_neighbours_A": {"Al": [2.4, 2.47, 2.6, 2.62, 2.67, 2.89], "Cu": [2.63, 2.63, 2.66, 2.75], "N": [3.21, 3.89]}, "guest_Voronoi_volume_A3": 14.1, "largest_move_of_the_host_A": 0.26, "guest_Bader_charge_e": -2.58, "segregation_energy_eV": -0.11}}, {"form": "in place of Cu, 2.5 Å from the plane", "such_places_per_nm2": 0.93, "r²SCAN": {"site_without_the_guest": {"neighbours": "6 Al at a mean 2.50 Å and 3 Cu at a mean 2.72 Å", "Voronoi_volume_A3": 13.5}, "guest_to_neighbours_A": {"Al": [2.39, 2.41, 2.46, 2.51, 2.57, 2.62, 2.67], "Cu": [2.75, 2.94, 3.0]}, "guest_Voronoi_volume_A3": 13.6, "largest_move_of_the_host_A": 0.45, "guest_Bader_charge_e": -3.7, "segregation_energy_eV": 0.08}}, {"form": "in place of Cu, 2.5 Å from the plane (the tightest site)", "such_places_per_nm2": 0.93, "r²SCAN": {"site_without_the_guest": {"neighbours": "6 Al at a mean 2.54 Å, 3 Cu at a mean 2.50 Å and 1 N at a mean 3.08 Å", "Voronoi_volume_A3": 12.8}, "guest_to_neighbours_A": {"Al": [2.39, 2.42, 2.49, 2.53, 2.57, 2.57], "Cu": [2.6, 2.61, 2.64], "N": [3.11]}, "guest_Voronoi_volume_A3": 13.0, "largest_move_of_the_host_A": 0.11, "segregation_energy_eV": 0.17}}, {"form": "in place of Cu, 2.5 Å from the plane", "such_places_per_nm2": 0.93, "r²SCAN": {"site_without_the_guest": {"neighbours": "6 Al at a mean 2.52 Å, 4 Cu at a mean 2.69 Å and 3 N at a mean 3.49 Å", "Voronoi_volume_A3": 13.2}, "guest_to_neighbours_A": {"Al": [2.45, 2.45, 2.46, 2.49, 2.54, 2.56], "Cu": [2.68, 2.69, 2.77, 2.85, 3.07]}, "guest_Voronoi_volume_A3": 13.2, "largest_move_of_the_host_A": 0.19, "guest_Bader_charge_e": -3.01, "segregation_energy_eV": 0.23}}, {"form": "in place of Cu, 3.2 Å from the plane (the roomiest site)", "such_places_per_nm2": 0.93, "r²SCAN": {"site_without_the_guest": {"neighbours": "7 Al at a mean 2.63 Å and 2 Cu at a mean 2.51 Å", "Voronoi_volume_A3": 15.8}, "guest_off_that_site_A": 0.55, "guest_to_neighbours_A": {"Al": [2.44, 2.61, 2.62, 2.68, 2.76, 2.76, 2.84, 2.88, 2.92], "Cu": [2.65, 2.85]}, "guest_Voronoi_volume_A3": 15.2, "largest_move_of_the_host_A": 1.09, "segregation_energy_eV": 0.25}}], "lowest_form": {"segregation_energy_eV": {"r²SCAN": -0.35, "PBEsol": -0.3, "RPBE": -0.22}, "agreement": "The methods agree on the sign. In r²SCAN, PBEsol and RPBE the interface binds the guest. They span 0.13 eV, or 37% of the largest."}, "cohesion": {"method": "The cell is parted between its two materials by 13 Å of vacuum, with a dipole correction, and relaxed. The change in the work of separation is the guest's energy on the faces less that in its lowest form at the interface (Rice and Wang's measure), so a positive one strengthens it and a negative one embrittles it. This is ideal brittle parting, with no plasticity, and it matters only as far as the guest gathers there. r²SCAN relaxed 5 of the potential's forms on the faces. The two materials stay joined at the cell's second interface.", "lab_check": "This sort missed its lab check, of the sign of a guest's effect on adhesion. With the guest in the lowest form that counted on either face, r²SCAN (in some cases r²SCAN+rVV10) had the right sign in 12 of 13 cases where it lowers a measured adhesion, and in 6 of 11 where it raises one (3 of 11 before we found values on oxides' faces unsound, and stopped counting them). With the guest kept on the wire's face those were 9 of 13 and 9 of 11. Most of the measurements are loose, and a bare face can be far more reactive than a real one.", "doubts": ["Some of these results are doubtful; see the notes after them."], "with_the_guest_on_the_face_of_the_wire": {"form": "in place of Cu, 1.8 Å beneath the outermost plane of the face of CuAl2", "r²SCAN": {"site_without_the_guest": {"neighbours": "8 Al at a mean 2.60 Å and 1 Cu at a mean 2.51 Å", "Voronoi_volume_A3": 14.8}, "guest_to_neighbours_A": {"Al": [2.42, 2.48, 2.53, 2.55, 2.59, 2.59, 2.6, 2.68], "Cu": [2.7]}, "guest_Voronoi_volume_A3": 14.8, "largest_move_of_the_host_A": 0.32, "guest_Bader_charge_e": -4.09, "change_in_work_function_eV": -0.02, "segregation_energy_eV": -0.68}, "change_in_work_of_separation_eV_per_guest": {"r²SCAN": -0.33, "PBEsol": -0.24, "RPBE": -0.25}, "at_this_coverage": {"r²SCAN": {"J_m2": -0.05, "percent_of_the_clean_work": -0.9}}, "agreement": "The methods agree on the sign. In r²SCAN, PBEsol and RPBE it lowers the work of this parting, which may not be the easiest. They span 0.09 eV, or 27% of the largest."}, "with_the_guest_on_the_face_of_the_other_material": "No form there counted, so there's no value, though that parting may be the easier one.", "notes_on_the_results": {"doubts": ["Relaxed again without the guest, the host of the form on the CuAl2 ends in another form, 0.15 eV below the clean parted cell in r²SCAN. The guest's energies there count from that host. If it takes that form only once the guest has gone, they're too high by as much.", "The clean CuAl2 parts more easily within itself, so this isn't where the joint would break, and its own atoms may also gain by staying on the other face.", "So its faces are metastable, and the value of a guest that disturbs them is unsure by up to about 1.4 eV."]}}, "structure": {"about": "The lowest form at the interface, relaxed in r²SCAN, in Å, from the guest outwards. The interface is normal to z.", "cell": [[6.001, 6.001, 0.0], [-12.001, 6.001, 0.0], [1.585, -1.301, 23.64]], "atoms": "Ru 0.00 0.00 0.00; Al -1.78 -1.79 0.04; Cu 2.15 -0.81 -1.08; Al -0.89 1.04 2.17; Al -0.76 2.45 -0.21; Al 0.92 1.13 -2.26; Cu -2.65 0.64 0.26; Al -0.11 -1.67 2.19; Al 2.07 1.86 -0.05; Al -0.03 -1.71 -2.23; Al 1.89 0.27 2.09; Al -1.94 0.23 -2.08; Al 0.98 -2.78 0.05; N -1.29 -0.53 3.32; N 0.72 1.49 3.27; Al -2.91 -0.92 2.27; N 1.53 -1.30 3.26; Al 1.08 3.11 2.19; Cu 3.95 0.33 0.23; Cu -1.11 -3.82 -1.08; Cu 2.02 -0.80 -3.50; Cu -0.97 2.23 -3.38; Al 3.81 -2.14 0.09; Al 2.71 -2.59 2.34; Cu -3.13 3.21 0.29; N -2.06 2.25 3.31; Al -0.10 0.09 -4.52; Al -4.45 -1.23 -0.11; Al 4.04 0.18 -2.32; N -0.51 -3.32 3.27; Al -3.68 1.85 2.26; Al 2.95 -2.88 -2.36; Ta 0.32 -0.12 4.75; Al -3.11 -2.84 -2.26; Al -2.95 3.06 -2.20; Al -0.07 4.25 -2.27; Al -1.74 3.93 2.22; N 3.52 0.67 3.28; Al 3.90 2.28 2.12; Al 0.78 -4.49 2.31; Cu -1.05 -3.77 -3.50; Cu -5.11 1.28 0.31; N -4.08 0.26 3.35; Cu -4.00 -0.83 -3.36; N -3.30 -2.53 3.30; Cu 2.77 -4.54 -0.39; Al 4.84 -0.62 2.20; Al 0.95 -4.76 -2.28; N -0.09 4.28 3.28; Ta -2.47 0.67 4.78; Al -2.07 -1.83 -4.69; Ta -1.69 -2.13 4.76; Ta -0.48 2.68 4.76; Al 1.05 -2.91 -4.54; Al -3.05 1.24 -4.43; Al -4.96 1.11 -2.18; Ta 2.32 1.87 4.75; Al 2.99 1.22 -4.63; Al 1.06 3.20 -4.59; Ta 1.11 -2.91 4.78; N 2.27 -4.08 3.39; Ta 3.13 -0.91 4.76; N 4.35 -2.14 3.33; Al -5.75 -0.06 2.28; Cu 2.06 -0.89 -5.88; Cu -0.96 2.27 -5.84; N -1.28 -0.52 6.20; N 0.72 1.48 6.20; Al 4.06 -1.77 -4.65; Cu 6.41 0.65 0.16; N 1.52 -1.31 6.20; Al -3.92 5.17 -0.81; Al -1.96 4.20 -4.64; Cu 6.25 -2.03 0.29; Al 5.92 -1.84 -2.22; N -4.86 3.06 3.36; Ta -4.49 -1.33 4.78; N -2.89 5.01 3.36; Ta -3.27 3.47 4.80; Al 1.17 1.31 -6.60; Al -1.79 0.15 -6.62; Al 5.57 -3.41 2.23; N -2.07 2.28 6.22; Al -0.04 -1.84 -6.72; N -0.49 -3.33 6.20; Ta 5.11 1.07 4.76; N 3.52 0.68 6.20; N 6.35 -0.14 3.31; Al -7.19 -0.39 -0.02; Ta 3.92 -3.74 4.76; Cu -4.05 -0.70 -5.94; Al 2.89 -4.77 -4.59; Ta -5.27 1.48 4.81; Cu -6.96 2.09 -1.04; Cu -4.01 5.14 -3.37; Al -4.94 3.11 -4.48; N -4.08 0.27 6.22; N -3.29 -2.53 6.20; Al 5.96 0.09 -4.56; N -0.09 4.28 6.21; Al -6.01 0.15 -4.64; Ta 0.33 -0.12 7.66; N -6.83 1.10 3.38; N 2.32 -4.12 6.21; Ta 5.93 -1.73 4.80; N 4.32 -2.12 6.22; Cu 5.03 2.05 -5.90; Al 7.60 -1.36 2.23; Ta -2.48 0.68 7.66; Ta -1.68 -2.12 7.64; Ta -0.47 2.68 7.67; Cu -7.02 2.19 -3.50; Ta 2.32 1.88 7.66; Ta 1.12 -2.92 7.66; Al -7.95 0.18 -2.45; Ta 3.13 -0.93 7.66; Al 0.05 4.12 -7.24; Al 3.86 0.36 -7.37; Al 1.17 -4.80 -6.79; Al 3.21 -2.57 -7.33; Al -4.72 1.63 -6.88; N -4.88 3.09 6.24; Cu 1.74 -0.61 -8.31; N -2.88 5.08 6.21; Cu -0.55 1.79 -8.33; Cu -4.01 5.00 -5.89; Al -2.59 3.31 -7.64; Ta -7.30 -0.51 4.75; Al -3.27 -1.77 -8.00; N 6.32 -0.12 6.21; Ta -4.48 -1.32 7.66; Al -0.79 -0.69 -8.98; Ta -3.28 3.48 7.68; Cu -1.42 -3.41 -8.32; Cu 2.09 1.93 -8.72; N -1.28 -0.51 9.07; Cu -2.92 0.90 -8.66; Al 5.84 -1.65 -6.98; N 0.73 1.48 9.10; Ta 7.94 0.28 4.75; Ta 5.13 1.07 7.67; N 1.51 -1.30 9.08; N -6.89 1.08 6.22; Ta 3.92 -3.72 7.69; Cu -6.97 2.26 -5.90; Ta -5.28 1.48 7.69; Al 1.00 -3.04 -8.91; N -2.07 2.29 9.10; N -0.48 -3.32 9.08; N 3.53 0.68 9.09; Ta 5.93 -1.72 7.69; N -4.08 0.28 9.08; N -3.29 -2.52 9.07; N -0.08 4.28 9.09; Cu -5.17 0.00 -8.81; N 2.32 -4.11 9.12; Cu 2.75 -4.75 -8.69; N 4.33 -2.13 9.12; Al -7.95 0.16 -6.70; Cu -1.55 5.35 -8.82; Ta -7.28 -0.52 7.67; Ta 0.29 -0.10 10.60; Cu 1.12 -1.24 -10.53; Cu -4.31 5.09 -8.43; Cu 3.26 -2.71 -9.91; Al 0.28 1.54 -10.68; Ta -2.49 0.69 10.52; Ta -1.69 -2.11 10.49; Ta -0.46 2.66 10.58; Ta 2.36 1.87 10.56; Ta 1.10 -2.87 10.56; Cu -6.85 2.08 -8.36; Ta 3.13 -0.94 10.54; Ta 7.92 0.28 7.68; Al 3.10 0.72 -10.63; N 6.33 -0.11 9.12; Al -3.27 -0.80 -10.58; Al -0.97 -3.01 -10.70; Al -4.06 1.95 -10.55; Ta -4.46 -1.31 10.55; Al -0.35 4.39 -10.67; N 5.12 -4.91 9.12; Al 5.75 -1.96 -9.86; Ta -3.28 3.46 10.59; N -0.07 0.05 -11.76; Ta 5.09 1.10 10.58; Ta -5.26 1.50 10.59; N 7.12 -2.91 9.12; Ta 3.93 -3.73 10.65; N 1.93 1.90 -11.68; N -0.78 2.81 -11.65; N 2.76 -0.77 -11.70; N -2.13 -1.96 -11.72; N 0.63 -2.79 -11.74; Al 6.39 0.65 -10.25; N -2.95 0.78 -11.74; Al -3.30 5.11 -10.66; Ta 5.95 -1.73 10.63; N 4.76 1.21 -11.49; N -3.65 3.54 -11.66; N -4.84 -1.22 -11.72; N 3.60 -3.65 -11.70; Ta -7.28 -0.51 10.58; Al -7.19 1.26 -10.66; N 9.12 -0.91 9.12; N 5.56 -1.60 -11.71; N -5.64 1.59 -11.70; Ta 7.93 0.29 10.60; N 7.57 0.34 -11.68; N -7.64 -0.42 -11.64"}, "run_times": ["relaxations with the learned potential PET-MAD, which propose the guest's sites, 3 runs (96 to 210 atoms): 125 to 1,513 s each on 16 vCPUs (AMD EPYC, Intel Xeon).", "r²SCAN relaxation, 2 runs (96 atoms): 94 to 163 s each on 8 vCPUs (AMD EPYC).", "r²SCAN single point, with a search for lower electronic states, in the DFT code (96 atoms): 359 s on 8 vCPUs (AMD EPYC).", "r²SCAN single point, with a search for lower electronic states, in the DFT code (96 atoms): 420 s on 16 vCPUs (Intel Xeon).", "PBEsol stresses of the perfect crystal, for its lattice, in the DFT code (6 atoms): 51 s on 16 vCPUs (AMD EPYC).", "PBEsol single point, with a search for lower electronic states, in the DFT code, 2 runs (96 atoms): 186 to 227 s each on 8 vCPUs (Intel Xeon).", "RPBE stresses of the perfect crystal, for its lattice, in the DFT code (6 atoms): 49 s on 16 vCPUs (AMD EPYC).", "RPBE single point, with a search for lower electronic states, in the DFT code, 2 runs (96 atoms): 235 to 362 s each on 8 vCPUs (AMD EPYC, Intel Xeon).", "r²SCAN relaxation, 18 runs (210 atoms): 14 to 48 s each on one H100.", "r²SCAN relaxation, 3 runs (210 atoms): 582 to 1,476 s each on 16 vCPUs (AMD EPYC, Intel Xeon).", "r²SCAN relaxation, in which at least one calculation stopped for want of memory, 4 runs: 584 to 1,007 s each on 16 vCPUs (AMD EPYC, Intel Xeon).", "r²SCAN single point, with a search for lower electronic states, in the DFT code, 15 runs (210 atoms): 43 to 179 s each on one H100.", "PBEsol single point, with a search for lower electronic states, in the DFT code, 7 runs (210 atoms): 38 to 71 s each on one H100.", "RPBE single point, with a search for lower electronic states, in the DFT code, 7 runs (210 atoms): 42 to 84 s each on one H100."]}